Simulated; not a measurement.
{"formula": "CoFeP4O12", "space_group": "C2/c", "property": "a calculation that gave no result", "of": {"calculation": "a core-hole calculation", "settings": {"element": "P", "functional": "hse06"}}, "method": {"name": "a core-hole calculation in HSE06, for the crystal as relaxed in r²SCAN+U (U = 2.3 eV on Co and 2.5 eV on Fe)", "program": "dft"}, "notes": ["The remaining notes are on the crystal's structure and ground state.", "In our tests on oxides, the gap in r²SCAN with a U missed measured ones by 0.5 eV on average, and was about as often too wide as too narrow.", "r²SCAN+U can choose the wrong magnetic order, or give one to a crystal that really has none."], "structure": {"cell": {"a": 11.861, "b": 8.359, "c": 9.96, "beta": 118.56}, "sites": [["Co", "4c", 0.25, 0.25, 0], ["Fe", "4e", 0, 0.5524, 0.25], ["P", "8f", 0.01, 0.2348, 0.4773], ["P", "8f", 0.195, 0.0065, 0.6968], ["O", "8f", 0.0344, 0.3757, 0.4069], ["O", "8f", 0.0482, 0.2561, 0.918], ["O", "8f", 0.0756, 0.1093, 0.1538], ["O", "8f", 0.142, 0.1399, 0.5658], ["O", "8f", 0.2044, 0.4168, 0.824], ["O", "8f", 0.2322, 0.0761, 0.8479]], "relaxed_in": "r²SCAN+U (U = 2.3 eV on Co and 2.5 eV on Fe)", "starting_structure": "a guess, made by putting other elements into another crystal's structure, and relaxing or resizing it with learned potentials"}, "ground_state": {"method": "r²SCAN+U", "program": "dft", "energy_above_hull_meV_per_atom": 0, "magnetic_order": "antiferromagnetic"}, "notes_on_the_results": {"notes": ["The electrons did not reach self-consistency."]}, "run_times": {"this_calculation": ["HSE06 single point (72 atoms, 6 k-points, spin-polarised): 78 min on 16 vCPUs (AMD EPYC).", "PBEsol+U DFPT permittivity and Born charges with their ground state (72 atoms, 24 k-points, 32-point k-mesh for the field's response in a reduced basis, spin-polarised): 18 min on 32 vCPUs (AMD EPYC).", "pydefect, image-charge correction: 1 s on 4 vCPUs (Intel Xeon).", "HSE06 ΔSCF core-level binding energy from a ground state and a core-hole run, with its SCF unconverged (72 atoms, 6 k-points, spin-polarised): 3.0 min on 32 vCPUs (AMD EPYC).", "Together these used 32 vCPU-hours."]}}